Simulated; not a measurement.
{"formula": "AcAlNpO6", "space_group": "P312", "property": "magnetic ground state among collinear orders", "method": {"name": "r²SCAN+U (U = 1 eV on Np)", "program": "dft", "known_error": "Our tests don't give its error for the magnetic order of a compound of Np or Pu, and it can choose the wrong order, or give one to a crystal that really has none."}, "notes": ["The moments are spins alone, and a site's is that within a sphere whose radius is about 0.4 of its atom's shortest bond.", "The values with spin–orbit coupling rest on a further run, with no atom moved and the spins started along c. All the others leave it out. A small change in an actinide's spin doesn't show that the coupling matters little.", "The moments on neptunium are the spins alone, without the orbital moment, which opposes the spin and is usually as large or larger. The real moments on neptunium, and their order, may be quite different, or they may vanish.", "With spin–orbit coupling a gap in r²SCAN+U is usually too narrow, so it needn't be nearer the real one than the gap without."], "caution": "Some of these results are doubtful; see the notes after them.", "values": {"magnetic_order": "ferromagnetic", "kind_of_order_is_decided_in_this_method": false, "net_moment_μB_per_formula_unit": 1.0, "magnetisation_T": 0.089, "site_moments_μB": {"Np": 1.06, "O": -0.05}, "with_spin_orbit": {"sizes_of_spin_moments_μB": {"Np": 0.98}, "net_spin_moment_μB_per_formula_unit": 0.94}, "without_it_on_the_same_k_points": {"sizes_of_spin_moments_μB": {"Np": 1.06}, "net_spin_moment_μB_per_formula_unit": 1.0}, "list_of_orders": [{"order": "spins opposed in none of the Np–Np pairs at 5.28 Å and all at 5.42 Å", "energy_meV_per_magnetic_atom": -0.1}, {"order": "spins opposed in 2/3 of the Np–Np pairs at 5.28 Å and all at 5.42 Å", "energy_meV_per_magnetic_atom": -0.1}, {"order": "parallel spins", "energy_meV_per_magnetic_atom": 0}, {"order": "spins opposed in 2/3 of the Np–Np pairs at 5.28 Å and none at 5.42 Å", "energy_meV_per_magnetic_atom": 0.1}]}, "structure": {"cell": {"a": 5.278, "c": 5.418}, "sites": [["Al", "1a", 0, 0, 0], ["Ac", "1d", "1/3", "2/3", 0.5], ["Np", "1e", "2/3", "1/3", 0], ["O", "6l", 0.3143, 0.0279, 0.2022]], "relaxed_in": "r²SCAN+U (U = 1 eV on Np)", "starting_structure": "a calculated one from the Alexandria database"}, "ground_state": {"method": "r²SCAN+U", "program": "dft", "energy_above_hull_meV_per_atom": 19}, "notes_on_the_results": {"notes": ["By their coarse meshes of k-points, the list's energies can be several meV off.", "The lowest orders that were compared lie within 1 meV per magnetic atom of each other, so in this method the crystal would order only below about 10 K, if at all, unless other pairs of spins couple more strongly.", "The magnetic order is undecided, since the lowest states are too close to rank with confidence. One of them has opposed spins and no net moment, and the values are for another.", "No state is clearly lower than this one, of those found from five collinear starts. The list's distances and energies, per Np, are from rougher runs with fewer k-points, on the structure relaxed from parallel spins. With the full k-points, and relaxed only where that promised a gain, the best other state lies 0.2 meV per Np lower. That is so slight that parallel spins are shown by convention. The gap depends on the order: in r²SCAN+U and on the same k-points, another state, with opposed spins and no net moment, has a gap that is 0.09 eV wider. The list leaves out the state without moments, which lies at +878.", "The electrons with a U may settle in several states, and this is the lowest that a search found in this cell."]}}